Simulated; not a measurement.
{"formula": "Rh3Se8", "space_group": "R-3", "property": "orbital make-up of the electronic states", "method": {"name": "r²SCAN, with Löwdin's projections of the states", "program": "our DFT code", "known_error": "In our tests on 61 crystals, our DFT code and VASP agreed within 0.05 eV on a centre and 1 point on a share nine times in ten, but another choice of orbitals often changes a share by 10 to 60% of itself, and typically moves a centre by 0.1 eV, or by 0.3 for an early metal's d and 0.7 for a metal's p."}, "notes": ["Our DFT code projects the states on free atoms' orbitals, made orthogonal by Löwdin's method, and our own script averages over energy, so counts and shares are approximate.", "A shell's centre is the mean energy of the middle 80% of its filled states, over all its element's atoms, and its marks are the means around their 10% and 90% points. Its count includes its share of the bonds, so a formally empty shell has one too.", "Energies are from the Fermi level, and states are counted down to −12 eV, or −17 for Se 4p. A shell may have gaps between its marks, so its centre is a mean and needn't be a level. Weight in a distant band can pull a mark far out, and the centre too.", "Densities of states are of both spins, and are converged to about 5%, except beside narrow peaks and in dips. Those at the Fermi level are averaged over about 0.1 eV, so beside a steep edge they take in its tail.", "The rest of the states lies in shells that aren't named, such as most elements' outer s, or in no orbital, as between the atoms. Most metals' empty p shells aren't projected on, so their neighbours' counts and shares take in part of that weight.", "These states are calculated without spin–orbit coupling, which would split Se 4p."], "values": {"filled_shells": {"Rh 4d": {"electrons_per_atom": 8.0, "centre_eV": -3.42, "lower_mark_eV": -5.9, "upper_mark_eV": -1.8}, "Se 4p": {"electrons_per_atom": 4.1, "centre_eV": -4.52, "lower_mark_eV": -7.3, "upper_mark_eV": -1.7}}, "states_at_the_fermi_level_per_eV_per_atom": 0.27, "mean_states_per_eV_per_atom_in_ranges_from_the_fermi_level": {"−1.5 to 0 eV": 0.27, "−0.3 to 0 eV": 0.21, "0 to 0.3 eV": 0.41, "0 to 1.5 eV": 0.63}, "shares_at_the_fermi_level_percent": {"Rh 4d": 47, "Se 4p": 42, "the rest": 11}, "states_at_the_fermi_level_per_eV_per_atom_of_its_element": {"Rh 4d": 0.47, "Se 4p": 0.16}}, "structure": {"cell": {"a": 8.569, "c": 10.288}, "sites": [["Rh", "9d", 0.5, 0, 0.5], ["Se", "6c", 0, 0, 0.1204], ["Se", "18f", 0.0142, 0.2588, 0.373]], "relaxed_in": "r²SCAN", "starting_structure": "a measured one from the Crystallography Open Database"}, "ground_state": {"method": "r²SCAN", "program": "our DFT code", "energy_above_hull_meV_per_atom": 0, "magnetic_order": "none"}, "notes_on_the_results": {"notes": ["Within 1.5 eV of the Fermi level the density of states, per eV and atom and averaged over about 0.1 eV, is highest (0.83) at +0.85 eV. Within 1.5 eV of the Fermi level it is lowest (0.009) at −0.75 eV."]}, "run_times": {"this_property": ["Our DFT code, r²SCAN single point with density of states (11 atoms, 6×6×6 k-mesh, 11×11×11 k-mesh for the density of states): 24 s on 16 vCPUs (AMD EPYC)."]}}